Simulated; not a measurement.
{"series": "TaF4*, on the clean faces of conductors", "what_changes": "the face", "about": "These values are gathered from the members' own records, and the series may have further members that aren't given here. A pair of members is compared in the methods that have both. The methods disagree on it if two put it in opposite orders, each by more than any stated margin, and it's otherwise too close to tell if one is within that margin. Signs are counted likewise. A percentage is null where the mean size is within the margin. Agreement between methods doesn't show that they're right.", "quantities": [{"quantity": "the energy of TaF4(g) → TaF4*, in eV", "methods_and_checks": ["Plane-wave PAW DFT. rev-vdW-DF2 made the structures and vibrations, from starts that learned potentials proposed, and r²SCAN+rVV10, optB88-vdW and RPBE are single points on those structures. optB88-vdW is close kin to rev-vdW-DF2, so their agreement shows little, and RPBE has no dispersion, so it binds large fragments too weakly. A star marks what is adsorbed. Each fragment is alone in its cell on a clean face, where a film that grows is crowded and rough. Energies are electronic, with no zero-point energy unless they say so. Against 9 binding energies of H, O and small molecules on Ru, Rh and Ir, derived from measurements, the mean absolute error was 0.33 eV (29% of the mean size) in rev-vdW-DF2, 0.49 (43%) in r²SCAN+rVV10, 0.33 (29%) in optB88-vdW and 0.29 (25%) in RPBE. In rev-vdW-DF2, all of them were too strong. RPBE's error is mostly that of NH₃ and two alkanes, which it binds too weakly or not at all. In rev-vdW-DF2, 7 differences between them of over 0.2 eV (0.61 on average) were 25% off, and 100% had the right sign. So rev-vdW-DF2 missed our pass mark (0.2 eV and 25%, with differences under 50% off and 85% right in sign). Trends between faces are barely tested. No measured case had a halogen, a precursor or a large ligand, or was on Mo or a compound. In all 26 whole reactions that were checked against tabulated enthalpies (of metal halides, carbonyls and RuO₄), all four methods put the way from the gaseous precursor to the film too far uphill, by a mean 1.6 to 1.9 eV a molecule (47% to 57% of the mean size). Their spread doesn't show this error, and how it's shared among the steps is unknown."], "members": [{"member": "Al₃Ta(110)", "rev-vdW-DF2": -3.09, "r²SCAN+rVV10": -3.31, "optB88-vdW": -3.15, "RPBE": -1.92}, {"member": "TaSi₂(10-12)", "rev-vdW-DF2": -2.35, "r²SCAN+rVV10": -2.52, "optB88-vdW": -2.38, "RPBE": -1.49}, {"member": "ε-TaN(10-11)", "rev-vdW-DF2": -4.44, "r²SCAN+rVV10": -4.91, "optB88-vdW": -4.54, "RPBE": -3.12}], "agreement": {"margin": 0.05, "all methods but RPBE": {"on_each_member's_sign": {"agree": 3, "disagree": 0}, "on_each_pair's_order": {"agree": 3, "disagree": 0}}, "all methods": {"on_each_member's_sign": {"agree": 3, "disagree": 0}, "on_each_pair's_order": {"agree": 3, "disagree": 0}}, "r²SCAN+rVV10 against rev-vdW-DF2": {"on_each_member's_sign": {"agree": 3, "disagree": 0}, "on_each_pair's_order": {"agree": 3, "disagree": 0}, "mean_difference": -0.287, "mean_absolute_difference_as_percent_of_the_mean_size": 8.7, "mean_absolute_difference_in_changes_between_members_as_percent_of_their_mean_size": 14.4}, "optB88-vdW against rev-vdW-DF2": {"on_each_member's_sign": {"agree": 3, "disagree": 0}, "on_each_pair's_order": {"agree": 3, "disagree": 0}, "mean_difference": -0.0633, "mean_absolute_difference_as_percent_of_the_mean_size": 1.9, "mean_absolute_difference_in_changes_between_members_as_percent_of_their_mean_size": 3.3}, "RPBE against rev-vdW-DF2": {"on_each_member's_sign": {"agree": 3, "disagree": 0}, "on_each_pair's_order": {"agree": 3, "disagree": 0}, "mean_difference": 1.12, "mean_absolute_difference_as_percent_of_the_mean_size": 33.9, "mean_absolute_difference_in_changes_between_members_as_percent_of_their_mean_size": 22.0}}}]}